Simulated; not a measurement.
{"formula": "RbCuMnBr6", "space_group": "C2", "property": "relaxed structure and formation energy", "method": {"name": "r²SCAN+U+rVV10 (U = 3 eV on Cu and 1.7 eV on Mn)", "program": "dft", "known_error": "On oxides, oxysalts and halides of mono- and divalent Cu in our tests, each left out of the fit of its elements' energies, it missed measured formation enthalpies by 0.02 eV per atom on average. Its competing phases and elements may have used any of our builds. Put on one zero, their energies agreed within 0.13 meV per atom in nine of ten, but about one magnetic run in fifty ended in another state."}, "notes": ["DFT took every step of the relaxation. No distortion of lower symmetry was looked for, except any that an order of spins or orbitals brings, so the crystal may be unstable against one.", "The hull is built from a list of measured and predicted phases of these elements, in the same method. Most of those were relaxed by a learned potential and then loosely by DFT, which in a few left the potential's cell as it was.", "The energies of the metals with a U, and of O₂, F₂ and Cl₂, each have a shift that is fitted to measured formation enthalpies.", "A label such as Br1 counts that element's sites, in the structure's order.", "The formation energy is relative to bcc Rb, Cu's fitted energy, Mn's fitted energy and solid Br₂.", "Our list of phases has no other structure of this formula, so none was compared.", "In our tests on five chlorides and bromides, the gap in r²SCAN with a U was up to 1.5 eV too narrow.", "r²SCAN+U+rVV10 can choose the wrong magnetic order, or give one to a crystal that really has none.", "Where Cu is beyond divalent, the gap and the moments can be false: r²SCAN with a U gave both to LaCuO₃, whose films are paramagnetic metals (Wang et al., arXiv:2504.07369, 2025)."], "caution": "Some of these results are doubtful; see the notes after them.", "values": {"formation_energy_eV_per_atom": -0.952, "energy_above_hull_meV_per_atom": 85, "band_gap_eV": 0.57, "gap_is_direct": false, "least_direct_gap_eV": 0.66, "density_g_per_cm3": 3.9, "volume_Å3_per_atom": 32.36, "magnetic_order": "ferromagnetic", "kind_of_order_is_decided_in_this_method": false, "net_moment_μB_per_formula_unit": 5.0, "dimensions_of_bonding": 3, "is_polar": true, "nearest_neighbours_Å": {"Cu–Br": 2.4, "Mn–Br": 2.45, "Rb–Br": 3.33}, "neighbours": {"Rb": "6 Br (2 at 3.33, 2 at 3.36 and 2 at 3.42 Å) [RbBr₆ octahedron, angles 71 to 118°]", "Cu": "6 Br (2 at 2.40, 2 at 2.45 and 2 at 3.02 Å) [CuBr₆ octahedron, uneven bonds, angles 82 to 97°]", "Mn": "6 Br (2 at 2.45, 2 at 2.51 and 2 at 2.81 Å) [MnBr₆ octahedron, uneven bonds, angles 82 to 100°]", "Br1": "1 Cu at 2.45 Å, 1 Mn at 2.51 Å (Cu–Br–Mn 97°) and 1 Rb at 3.36 Å", "Br2": "1 Mn at 2.45 Å, 1 Cu at 3.02 Å (Mn–Br–Cu 93°) and 1 Rb at 3.42 Å", "Br3": "1 Cu at 2.40 Å, 1 Mn at 2.81 Å (Cu–Br–Mn 99°) and 1 Rb at 3.33 Å"}, "shortest_distances_of_other_pairs_Å": {"Cu–Mn": 3.71}, "lowest_mixture_of_other_formulas": [{"formula": "CuBr2", "space_group": "C2/m", "share_of_atoms": 0.333, "formation_energy_eV_per_atom": -0.451, "structure_is_from": "the Materials Project"}, {"formula": "RbMnBr3", "space_group": "Pnma", "share_of_atoms": 0.278, "formation_energy_eV_per_atom": -1.585, "structure_is_by_analogy": true}, {"formula": "RbBr3", "space_group": "Pnma", "share_of_atoms": 0.222, "formation_energy_eV_per_atom": -1.063, "structure_is_by_analogy": true}, {"formula": "MnBr2", "space_group": "P-3m1", "share_of_atoms": 0.167, "formation_energy_eV_per_atom": -1.26}], "energy_above_that_mixture_meV_per_atom": 85, "lower_form_from_a_second_start": {"space_group": "P1", "cell": {"a": 6.409, "b": 6.57, "c": 6.593, "alpha": 94.72, "beta": 102.67, "gamma": 103.64}, "sites": [["Rb", "1a", 0, 0, 0], ["Cu", "1a", 0.8616, 0.4306, 0.2869], ["Mn", "1a", 0.4572, 0.5331, 0.5598], ["Br", "1a", 0.0952, 0.3046, 0.5864], ["Br", "1a", 0.1999, 0.5906, 0.1937], ["Br", "1a", 0.4214, 0.8382, 0.7712], ["Br", "1a", 0.5302, 0.2149, 0.3703], ["Br", "1a", 0.664, 0.3951, 0.9196], ["Br", "1a", 0.7942, 0.7573, 0.4834]]}}, "structure": {"cell": {"a": 7.206, "b": 10.79, "c": 7.543, "beta": 96.69}, "sites": [["Rb", "2a", 0, 0, 0], ["Cu", "2b", 0, 0.6937, 0.5], ["Mn", "2b", 0, 0.3495, 0.5], ["Br", "4c", 0.1195, 0.5253, 0.7002], ["Br", "4c", 0.1687, 0.2034, 0.7099], ["Br", "4c", 0.1831, 0.841, 0.6837]], "relaxed_in": "r²SCAN+U+rVV10 (U = 3 eV on Cu and 1.7 eV on Mn)", "before_relaxation": {"source": "a calculated one from the Alexandria database", "space_group": "P1", "cell": {"a": 6.615, "b": 6.729, "c": 7.62, "alpha": 93.89, "beta": 95.7, "gamma": 110.28}, "sites": [["Rb", "1a", 0, 0, 0], ["Cu", "1a", 0.2889, 0.6922, 0.5098], ["Mn", "1a", 0.6403, 0.3568, 0.4978], ["Br", "1a", 0.3436, 0.0225, 0.6838], ["Br", "1a", 0.3499, 0.4235, 0.3029], ["Br", "1a", 0.5748, 0.6247, 0.7063], ["Br", "1a", 0.6234, 0.0696, 0.2847], ["Br", "1a", 0.9436, 0.3655, 0.7056], ["Br", "1a", 0.9596, 0.6667, 0.3284]]}}, "notes_on_the_results": {"notes": ["A second start reached a lower form with another magnetic state, so the kind of order isn't decided.", "The crystal's relaxation began in space group P1 with 9 atoms in the primitive cell, and ended within 0.03 Å of the higher symmetry of space group C2.", "Through its 6 Br, Cu shares edges with 3 Mn. Through its 6 Br, Mn shares edges with 3 Cu. That count leaves out Rb.", "Started from a learned potential's guess instead, DFT relaxes the crystal into another form, with space group P1 and 28.95 Å³ per atom, which is 7 meV per atom lower, and which the energy above the hull doesn't count. That form is ferrimagnetic, with moments of up to 3.97 μB within atomic spheres.", "Neighbours in that form: Rb has 11 Br at 3.46 to 4.05 Å and 1 Cu at 3.66 Å [2 more Br at 4.60 to 4.66 Å]. Cu has 5 Br at 2.41 to 2.59 Å [CuBr₅ square pyramid]. Mn has 6 Br at 2.43 to 2.78 Å [MnBr₆ octahedron, uneven bonds, angles 82 to 98°]. Br1 and Br6 have 1 Mn at 2.49 to 2.50 Å, 1 Cu at 2.53 to 2.59 Å (Mn–Br–Cu 91 to 96°) and 2 Rb (1 at 3.47 to 3.59 and 1 at 4.02 to 4.05 Å). Br2 and Br5 have 1 Cu at 2.41 to 2.44 Å, 1 Mn at 2.72 to 2.78 Å (Cu–Br–Mn 93 to 156°) and 2 Rb at 3.46 to 3.98 Å. Br3 has 1 Mn at 2.43 Å and 2 Rb at 3.55 and 3.68 Å. Br4 has 1 Cu at 2.46 Å, 1 Mn at 2.54 Å (Cu–Br–Mn 93°) and 1 Rb at 3.61 Å. The shortest Cu–Mn distance is 3.62 Å.", "The other values and the later notes are of the crystal, and not of that form.", "The magnetic order is undecided, since the lowest states are too close to rank with confidence.", "Occupations of the d shells' natural orbitals, out of 1 for each spin, with U = 3 eV on Cu and 1.7 eV on Mn: Cu, majority 1.00 × 3, 0.99 × 2 and minority 1.00 × 3, 0.99, 0.55; Mn, majority 1.00 × 3, 0.99, 0.74 and minority 0.22, 0.13, 0.06, 0.04 × 2.", "The electrons with a U may settle in several states, and this is the lowest that a search found in this cell.", "The band gap is indirect, from a point near k = (0.16, 0, 0.13) to a point near k = (0.01, 0.64, −0.5). Both edges of the gap belong to the majority spin. The least direct gap within one spin lies at a point near k = (0.23, 0.57, 0.28). Here k is in the reciprocal axes of the conventional cell."]}, "run_times": {"relaxation_and_ground_state": ["The learned potential PET-OMat, first guess at the structure, which DFT may not use (9 atoms): 15 s on 4 vCPUs (AMD EPYC).", "r²SCAN+U+rVV10 single point, 58 runs (spin-polarised): from 7 s (9 atoms, 36 k-points) to 47 s (36 atoms, 20 k-points, light settings) on 16 vCPUs, summing to 20 min.", "r²SCAN+U+rVV10 single point, 4 runs (9 atoms, 3×3×3 k-mesh, spin-polarised, light settings): 28 to 31 s each on 4 vCPUs (Intel Xeon), summing to 2.0 min.", "r²SCAN+U+rVV10 search for the lowest filling of the orbitals, 4 runs (9 atoms, spin-polarised, light settings): from 33 s (8 k-points) to 40 s (18 k-points) on 4 vCPUs (Intel Xeon), summing to 2.4 min.", "r²SCAN+U+rVV10 relaxation, 10 runs (spin-polarised): from 14 s (9 atoms, 144 k-points, 2 steps) to 86 s (9 atoms, 60 k-points, 18 steps) on 16 vCPUs, summing to 6.5 min.", "r²SCAN+U+rVV10 single point with band energies, 2 runs (9 atoms, 144 k-points, spin-polarised): 41 s (bands at 119 k-points) and 42 s (bands at 261 k-points) on 16 vCPUs (Intel Xeon).", "Together these used 7.7 vCPU-hours."]}}